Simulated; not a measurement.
{"formula": "LaVGe3", "space_group": "P6_3/mmc", "property": "plasma frequency and Fermi velocity", "method": {"name": "r²SCAN", "program": "The DFT code and BoltzTraP2 26.3.1", "known_error": "In our tests on 28 metals, its plasma frequencies missed the measured ones by 13% in the median and were mostly too high, most of all in the magnets Fe and FeSn, at 1.7 and 2.6 times the measured."}, "notes": ["BoltzTraP2 interpolated the bands from 376 irreducible k-points. The sums over the Fermi surface are at 300 K, without spin–orbit coupling. The plasma frequency is Drude's, unscreened. All electrons are taken to have one mean free path λ, which isn't calculated. Correlations that make electrons heavier are left out.", "These are the figures of the magnetic order that is given, and can change much with that order.", "The remaining notes are on the crystal's structure and ground state.", "r²SCAN can give a metal moments that are too large, or that the real one lacks, and can choose the wrong order."], "caution": "Some of these results are doubtful; see the notes after them.", "values": {"plasma_frequency_eV": 0.69, "rms_fermi_velocity_1e5_m_per_s": 1.86, "resistivity_times_mean_free_path_1e-16_ohm_m2": 221, "lowest_plasma_frequency_eV": 0.57, "highest_plasma_frequency_eV": 0.74, "resistivity_times_mean_free_path_along_best_axis_1e-16_ohm_m2": 193, "resistivity_times_mean_free_path_along_worst_axis_1e-16_ohm_m2": 310}, "structure": {"cell": {"a": 6.26, "c": 5.815}, "sites": [["La", "2c", "1/3", "2/3", 0.25], ["V", "2a", 0, 0, 0], ["Ge", "6h", 0.803, 0.606, 0.25]], "relaxed_in": "r²SCAN", "starting_structure": "a calculated one from the Materials Project"}, "ground_state": {"method": "r²SCAN", "program": "dft", "energy_above_hull_meV_per_atom": 0, "magnetic_order": "antiferromagnetic"}, "notes_on_the_results": {"notes": ["The plasma frequency is 0.74 eV in the ab plane and 0.57 along c, with a root mean square of 0.69.", "The resistivity times λ is 193 × 10⁻¹⁶ Ω m² in the ab plane and 310 along c, with a harmonic mean of 221.", "In this method it has few carriers, whose number rests on a slight overlap of the bands, so these figures are only rough."]}, "run_times": {"this_property": ["r²SCAN single point with band energies, 5 runs (10 atoms, 576 k-points, spin-polarised): from 41 s (bands at 65 k-points) to 74 s (bands at 376 k-points) on 16 vCPUs, summing to 4.8 min.", "BoltzTraP2, band interpolation and Boltzmann transport, 3 runs (10 atoms): from 4 s (10 bands, 65 irreducible k-points) to 7 s (12 bands, 376 irreducible k-points) on 4 vCPUs (Intel Xeon), summing to 15 s.", "Together these used 77 vCPU-minutes."]}}